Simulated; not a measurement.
{"formula": "Mg2TiRh2", "space_group": "Cmmm", "property": "electric field gradients and quadrupole couplings", "method": {"name": "r²SCAN", "program": "dft", "known_error": "In our tests on 74 crystals, 83 quadrupole couplings of various elements lay typically 10% from the measured ones, and within 25% four times in five, though small ones can be far off."}, "notes": ["The gradients are for atoms at rest. Vzz is the tensor's principal value of largest size. A coupling is the size of eQVzz/h, for the isotope's tabulated quadrupole moment Q (Stone, IAEA, INDC(NDS)-0833, 2021)."], "caution": "Some of these results are doubtful; see the notes after them.", "values": {"sites": {"Mg": {"Vzz_1e21_V_per_m2": 0.74, "asymmetry": 0.81, "isotope": "25Mg", "quadrupole_coupling_size_MHz": 3.55, "highest_NQR_line_MHz": 0.969}, "Ti": {"Vzz_1e21_V_per_m2": 1.17, "asymmetry": 0.24, "Vzz_axis": "along b", "isotope": "49Ti", "quadrupole_coupling_size_MHz": 7.0, "highest_NQR_line_MHz": 1.49}, "Rh": {"Vzz_1e21_V_per_m2": -2.89, "asymmetry": 0.29}}}, "structure": {"cell": {"a": 3.054, "b": 18.507, "c": 3.035}, "sites": [["Mg", "4i", 0, 0.1714, 0], ["Ti", "2a", 0, 0, 0], ["Rh", "4j", 0, 0.4195, 0.5]], "relaxed_in": "r²SCAN", "starting_structure": "a calculated one from the Alexandria database"}, "ground_state": {"method": "r²SCAN", "program": "dft", "energy_above_hull_meV_per_atom": 51, "magnetic_order": "none"}, "notes_on_the_results": {"notes": ["At Mg and Rh, a coarser mesh of k-points may change the gradient by up to a quarter, or by 0.04 × 10²¹ V/m² where it is small.", "Where the asymmetry is near 1, Vzz's sign and axis say little."]}, "run_times": {"this_property": ["r²SCAN single point with electric field gradients (5 atoms, 4,788 k-points): 15 s on 16 vCPUs (AMD EPYC).", "r²SCAN single point with electric field gradients (5 atoms, 2,448 k-points): 24 s on 4 vCPUs (AMD EPYC).", "Together these used 5.6 vCPU-minutes."]}}